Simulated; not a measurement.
{"series": "Capture at the levels of Al_Hf–F_O in Hf₀.₅Zr₀.₅O₂ in hafnia's polar orthorhombic form, with Hf and Zr in alternate (001) planes", "what_changes": "the charge", "about": "These values are gathered from the members' own records, and the series may have further members that aren't given here. A pair of members is compared in the methods that have both. The methods disagree on it if two put it in opposite orders, each by more than any stated margin, and it's otherwise too close to tell if one is within that margin. Signs are counted likewise. A percentage is null where the mean size is within the margin. Agreement between methods doesn't show that they're right.", "quantities": [{"quantity": "the level above the valence band, in eV", "methods_and_checks": ["DFT, in supercells of 120 to 224 sites, with the screened hybrid HSE06, r²SCAN with 1/ε∞ of exact exchange (DD-r²SCAN), the middle-range hybrid HISS and plain r²SCAN. Each has its own band edges and its own curves, along the line between the two charges' minima. A small v is a vacancy. HSE06's levels passed their lab check, missing 55 measured ones, mostly in Si, Ge and GaN, by 0.13 eV on average (10% of the gap), while HISS's and r²SCAN's failed it. HSE06's differences within a host missed by 0.14 eV, nearly their own mean size, its only three in oxides were about 0.4 eV too shallow, and no gate oxide or silicon nitride was checked."], "members": [{"member": "(0/-1)", "note": "It lies on site 2 of O's 4 kinds (2 Hf and 1 Zr at a mean 2.11 Å in the crystal). Its own record has further notes. It's outside the gap in r²SCAN.", "HSE06": 5.41, "DD-r²SCAN": 5.81, "HISS": 6.09, "r²SCAN": 4.57}, {"member": "(-1/-2)", "note": "It lies on site 2 of O's 4 kinds (2 Hf and 1 Zr at a mean 2.11 Å in the crystal). Its own record has further notes. It's outside the gap in r²SCAN.", "HSE06": 5.44, "DD-r²SCAN": 5.93, "HISS": 6.29, "r²SCAN": 4.63}], "agreement": {"margin": 0.03, "all methods": {"on_each_member's_sign": {"disagree": 0}, "on_each_pair's_order": {"agree": 0, "disagree": 0}}, "DD-r²SCAN against HSE06": {"on_each_member's_sign": {"disagree": 0}, "on_each_pair's_order": {"agree": 0, "disagree": 0}, "mean_difference": 0.445, "mean_absolute_difference_as_percent_of_the_mean_size": 8.2, "mean_absolute_difference_in_changes_between_members_as_percent_of_their_mean_size": 300.0}, "HISS against HSE06": {"on_each_member's_sign": {"disagree": 0}, "on_each_pair's_order": {"agree": 0, "disagree": 0}, "mean_difference": 0.765, "mean_absolute_difference_as_percent_of_the_mean_size": 14.1, "mean_absolute_difference_in_changes_between_members_as_percent_of_their_mean_size": 566.7}, "r²SCAN against HSE06": {"on_each_member's_sign": {"disagree": 0}, "on_each_pair's_order": {"agree": 0, "disagree": 0}, "mean_difference": -0.825, "mean_absolute_difference_as_percent_of_the_mean_size": 15.2, "mean_absolute_difference_in_changes_between_members_as_percent_of_their_mean_size": 100.0}}}, {"quantity": "the mean of the two charges' relaxation energies, in eV", "methods_and_checks": ["DFT, in supercells of 120 to 224 sites, with the screened hybrid HSE06, r²SCAN with 1/ε∞ of exact exchange (DD-r²SCAN), the middle-range hybrid HISS and plain r²SCAN. Each has its own band edges and its own curves, along the line between the two charges' minima. A small v is a vacancy. These missed their lab check: 20 in HSE06, mostly in GaN, were too large by 0.17 eV on average (53% of their mean), as an offset and not a factor, though changes within a host were good to 28%."], "members": [{"member": "(0/-1)", "note": "It lies on site 2 of O's 4 kinds (2 Hf and 1 Zr at a mean 2.11 Å in the crystal). Its own record has further notes. HSE06's, DD-r²SCAN's, HISS's and r²SCAN's rest on an extended curve.", "HSE06": 0.92, "DD-r²SCAN": 0.99, "HISS": 0.99}, {"member": "(-1/-2)", "note": "It lies on site 2 of O's 4 kinds (2 Hf and 1 Zr at a mean 2.11 Å in the crystal). Its own record has further notes. r²SCAN's rests on an extended curve.", "HSE06": 0.96, "DD-r²SCAN": 1.03, "HISS": 1.18, "r²SCAN": 0.71}]}, {"quantity": "the classical barrier to capturing an electron, in eV, where the level is in the gap and the curves give one under 2.5", "methods_and_checks": ["DFT, in supercells of 120 to 224 sites, with the screened hybrid HSE06, r²SCAN with 1/ε∞ of exact exchange (DD-r²SCAN), the middle-range hybrid HISS and plain r²SCAN. Each has its own band edges and its own curves, along the line between the two charges' minima. A small v is a vacancy. These missed their lab check: half of 16 in HSE06 were 0.12 to 2.3 eV where the measured activation energy is under 0.09, so a high one doesn't show that the real capture is slow."], "members": [{"member": "(0/-1)", "note": "It lies on site 2 of O's 4 kinds (2 Hf and 1 Zr at a mean 2.11 Å in the crystal). Its own record has further notes. HSE06's and DD-r²SCAN's rest on an extended curve.", "DD-r²SCAN": 0.04, "HISS": 0.08}, {"member": "(-1/-2)", "note": "It lies on site 2 of O's 4 kinds (2 Hf and 1 Zr at a mean 2.11 Å in the crystal). Its own record has further notes."}]}]}